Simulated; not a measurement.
{"formula": "Sr2Pa2O5Se2", "space_group": "I4/mmm", "property": "Bader charges", "method": {"name": "r²SCAN, with Bader's analysis of the density", "program": "our DFT code", "known_error": "In our tests on over 100 crystals, our DFT code's and VASP's mean charges of an element differed by 0.01 e in the median, and by about 0.3 e at most, in perchlorates, where our DFT code's match a calculation with all the electrons."}, "notes": ["A Bader charge is not an oxidation state: in a salt it's usually smaller, and in an alloy it also counts how the atoms share the space.", "Our own script averages the atoms' charges, and gives any maximum of the density on a bond between two like atoms of a non-metal or metalloid to those atoms.", "The values leave out spin–orbit coupling.", "The remaining notes are on the crystal's structure and ground state.", "Few compounds of Pa have been made, so a missing competing phase is likelier than usual.", "Where empty 5f levels set the gap, that in r²SCAN can be far narrower than a hybrid functional's, and we haven't tested it against measurement.", "With spin–orbit coupling a gap in r²SCAN is usually too narrow, so it needn't be nearer the real one than the gap without."], "structure": {"cell": {"a": 4.303, "c": 25.338}, "sites": [["Sr", "4e", 0, 0, 0.3255], ["Pa", "4e", 0, 0, 0.0834], ["O", "2a", 0, 0, 0], ["O", "8g", 0, 0.5, 0.097], ["Se", "4e", 0, 0, 0.1983]], "relaxed_in": "r²SCAN", "starting_structure": "a calculated one from the Alexandria database"}, "values": {"mean_charges_e": {"Sr": 1.55, "Pa": 2.89, "O": -1.26, "Se": -1.28}, "mean_basin_volumes_Å3": {"Sr": 17.9, "Pa": 17.2, "O": 17.6, "Se": 34.0}}, "ground_state": {"method": "r²SCAN", "program": "our DFT code", "energy_above_hull_meV_per_atom": 58, "magnetic_order": "none"}, "notes_on_the_results": {"notes": ["The basins leave out 4% of the cell, where the density is under 0.001 electrons per bohr³."]}, "run_times": {"this_property": ["Our DFT code, r²SCAN single point with Bader charges (11 atoms, 144 k-points): 44 s on 4 vCPUs (Intel Xeon)."]}}